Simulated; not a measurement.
{"formula": "FeAsS", "space_group": "P2_1/c", "property": "Seebeck coefficient against doping and temperature", "of": {"carriers": "holes"}, "method": {"name": "Boltzmann equation at a constant relaxation time, on r²SCAN's bands with spin–orbit coupling", "program": "The DFT code and BoltzTraP2 26.3.1", "known_error": "In our tests on 18 doped crystals with gaps under 1 eV in r²SCAN, it missed 76 measured coefficients by 24 μV/K in the median, and nine in ten by under 100."}, "notes": ["BoltzTraP2 interpolated the bands from 299 k-points that symmetry leaves distinct, and misses further points near the edges by about 1 meV.", "Each mass is that of one parabolic band with as many holes and the same conductivity or Seebeck coefficient. Those are of the holes alone, and count the undoped crystal's own among them.", "The values without an axis are for grains of all orientations side by side. In so low a symmetry the axes are the conductivity's principal ones, which are found anew at each doping and temperature.", "While one sign of carrier conducts, the coefficient depends on how the relaxation time changes with energy, and not on its length. The second set of values has scattering in proportion to the density of states, which in doped crystals missed measurements by more, nearly always falling short, and sometimes had the wrong sign.", "Doping only moves the Fermi level in the static crystal's bands, which is crude at 10²¹ per cm³. Phonon drag and polarons are left out, and whether the crystal can be so doped or so heated isn't calculated."], "caution": "Some of these results are doubtful; see the notes after them.", "values": {"net_doping_per_cm3": [1e+18, 1e+19, 1e+20, 1e+21], "seebeck_coefficient_microvolt_per_K": {"300 K": [755, 557, 360, 172], "600 K": [622, 623, 428, 231], "900 K": [-99, 141, 443, 264]}, "seebeck_coefficient_with_scattering_by_density_of_states_microvolt_per_K": {"300 K": [684, 486, 291, 114], "600 K": [228, 573, 385, 193], "900 K": [-334, -175, 385, 244]}, "seebeck_coefficient_by_axis_microvolt_per_K": {"best conducting": {"300 K": [755, 557, 360, 174], "600 K": [710, 626, 430, 233], "900 K": [-160, 320, 450, 262]}, "second": {"300 K": [752, 553, 356, 168], "600 K": [605, 616, 420, 223], "900 K": [116, 82, 430, 254]}, "third": {"300 K": [763, 565, 367, 175], "600 K": [428, 631, 439, 243], "900 K": [-290, -75, 445, 287]}}, "conductivity_over_relaxation_time_1e18_per_ohm_m_s": {"300 K": [0.01, 0.1, 0.99, 8.9], "600 K": [0.0081, 0.065, 0.64, 6.0], "900 K": [0.12, 0.12, 0.48, 4.5]}, "conductivity_over_relaxation_time_by_axis_1e18_per_ohm_m_s": {"best conducting": {"300 K": [0.015, 0.15, 1.4, 13], "600 K": [0.011, 0.096, 0.96, 9.0], "900 K": [0.13, 0.15, 0.71, 6.7]}, "second": {"300 K": [0.011, 0.11, 1.1, 9.6], "600 K": [0.0084, 0.068, 0.67, 6.2], "900 K": [0.13, 0.13, 0.48, 4.5]}, "third": {"300 K": [0.0045, 0.045, 0.45, 4.1], "600 K": [0.0044, 0.031, 0.31, 2.9], "900 K": [0.1, 0.088, 0.25, 2.4]}}, "undoped_seebeck_coefficient_microvolt_per_K": {"600 K": -71, "900 K": -126}, "undoped_seebeck_coefficient_with_scattering_by_density_of_states_microvolt_per_K": {"600 K": -493, "900 K": -347}, "undoped_seebeck_coefficient_by_axis_microvolt_per_K": {"best conducting": {"600 K": 211, "900 K": -186}, "second": {"600 K": -100, "900 K": 89}, "third": {"600 K": -396, "900 K": -309}}, "undoped_conductivity_over_relaxation_time_1e18_per_ohm_m_s": {"600 K": 0.0051, "900 K": 0.12}, "undoped_conductivity_over_relaxation_time_by_axis_1e18_per_ohm_m_s": {"best conducting": {"600 K": 0.0055, "900 K": 0.13}, "second": {"600 K": 0.0054, "900 K": 0.12}, "third": {"600 K": 0.0043, "900 K": 0.1}}, "undoped_carriers_of_each_sign_per_cm3": {"600 K": 3.4e+17, "900 K": 9.8e+18}, "fermi_level_below_the_valence_band_top_eV": {"300 K": [-0.16, -0.1, -0.04, 0.03], "600 K": [-0.39, -0.27, -0.15, -0.03], "900 K": [-0.46, -0.42, -0.28, -0.1]}, "conductivity_mass_in_electron_masses": {"300 K": [2.8, 2.8, 2.9, 3.2], "600 K": [4.3, 4.3, 4.4, 4.7], "900 K": [5.9, 5.9, 6.0, 6.3]}, "seebeck_mass_in_electron_masses": {"300 K": [7.6, 7.6, 7.6, 7.5], "600 K": [6.5, 6.5, 6.5, 6.2], "900 K": [5.6, 5.6, 5.6, 5.5]}, "highest_power_factor_over_relaxation_time_1e10_W_per_m_K2_s": {"300 K": 26, "600 K": 32, "900 K": 31}, "doping_at_that_power_factor_per_cm3": {"300 K": 1e+21, "600 K": 1e+21, "900 K": 1e+21}, "seebeck_coefficient_at_that_power_factor_microvolt_per_K": {"300 K": 172, "600 K": 231, "900 K": 264}, "gap_of_these_bands_eV": 0.82}, "structure": {"cell": {"a": 5.697, "b": 5.643, "c": 5.714, "beta": 111.72}, "sites": [["Fe", "4e", 0.2126, 0.0087, 0.2038], ["As", "4e", 0.3527, 0.6304, 0.1288], ["S", "4e", 0.1523, 0.1304, 0.8225]], "relaxed_in": "r²SCAN", "starting_structure": "a measured one from the Crystallography Open Database"}, "ground_state": {"method": "r²SCAN", "program": "dft", "energy_above_hull_meV_per_atom": 5, "magnetic_order": "none"}, "notes_on_the_results": {"notes": ["The undoped crystal's own electrons and holes change the coefficient by 10 μV/K or more up to 10¹⁸ per cm³ at 600 K and up to 10²⁰ at 900 K, and the second set's often at heavier doping and lower temperature too. Those values, of which some even have their sign reversed, hang on the gap, and on giving electrons and holes the same relaxation time. r²SCAN usually makes a gap too narrow.", "The bands have a gap of 0.82 eV, against a gap of 0.83 eV without spin–orbit coupling.", "Within 0.3 eV of their top, the valence bands have maxima at the zone-boundary point k = (0, 0.5, 0.5) (one valley), at the zone-boundary point k = (0, 0.5, 0.5) (one valley, 0.01 eV lower), at a point near k = (0.49, 0, −0.28) (2 valleys, 0.02 eV lower), at the zone-boundary point k = (0.5, 0, 0) (one valley, 0.07 eV lower) and further off at other points. Here k is in the reciprocal axes of the conventional cell. Valleys with a barrier of under 15 meV between them count as one.", "The undoped values hang on the gap, and the coefficient above all on the assumption that electrons and holes have the same relaxation time. At 300 K the gap is too wide for the sums to give them.", "The highest power factor is sought among the dopings of 10¹⁷ to 10²¹ per cm³ that give the coefficient the carriers' own sign, and leave the Fermi level within 0.5 eV of the gap. At 300, 600 and 900 K it is still rising at one of those limits.", "The remaining notes are on the crystal's structure and ground state.", "At its size, the gap in r²SCAN is typically 20 to 40% too narrow, by our tests, and can be under half the real one."]}, "run_times": {"this_property": ["r²SCAN+SOC single point with band energies, 3 runs (12 atoms, 5×5×5 k-mesh): from 19 s (bands at 16 k-points) to 73 s (bands at 246 k-points) on 16 vCPUs (AMD EPYC), summing to 1.9 min.", "BoltzTraP2, band interpolation and Boltzmann transport (12 atoms, 17 bands, 299 irreducible k-points): 8 s on 4 vCPUs (Intel Xeon).", "BoltzTraP2, band interpolation and search for valleys (12 atoms, 17 bands, 299 irreducible k-points): 3 s on 4 vCPUs (Intel Xeon).", "Together these used 32 vCPU-minutes."]}}